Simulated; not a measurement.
{"formula": "Ba3LaIrO6", "space_group": "R-3c", "property": "electronic permittivity and Born charges", "method": {"name": "HSE06 perturbation theory, with the ions held, on the structure from r²SCAN", "program": "dft", "known_error": "In our tests of HSE06 on 19 crystals without moments, the electronic permittivity was typically 2% from the measured one, and at worst 35% too low."}, "notes": ["The indices and the reflectance, at normal incidence, hold well below the gap and above the vibrations, and the polarisability is by Clausius and Mossotti's relation. A single permittivity is a mean over directions, and the single index and the reflectance follow from the mean electronic permittivity. The principal indices are listed lowest first, and the birefringence is their spread.", "Tensors have x along a and y in the plane of a and b, and a Born tensor is that of the atom at its site's listed position, with a row for each direction of the field.", "The structure's stability wasn't tested in HSE06.", "The values leave out spin–orbit coupling.", "The remaining notes are on the crystal's structure and ground state.", "In our tests on compounds of Rh, Ir, Pd, Pt or Au with oxygen or a halogen, the gap in r²SCAN was typically 30 to 50% narrower than HSE06's, which may itself be too wide.", "With spin–orbit coupling a gap in r²SCAN is usually too narrow, so it needn't be nearer the real one than the gap without."], "values": {"electronic_permittivity": 4.42, "refractive_index": 2.1, "principal_refractive_indices": [2.055, 2.055, 2.196], "birefringence": 0.14, "reflectance_below_the_gap": 0.126, "electronic_polarisability_Å3_per_formula_unit": 23.6, "electronic_permittivity_tensor": [[4.22, 0, 0], [0, 4.22, 0], [0, 0, 4.82]], "born_charges_e": [{"site": "Ba", "mean": 2.86, "tensor": [[2.84, 0, 0], [0, 3.22, 0.54], [0, 0.42, 2.53]]}, {"site": "La", "mean": 4.04, "tensor": [[2.69, 0, 0], [0, 2.69, 0], [0, 0, 6.74]]}, {"site": "Ir", "mean": 1.12, "tensor": [[1.16, 0.01, 0], [-0.01, 1.16, 0], [0, 0, 1.03]]}, {"site": "O", "mean": -2.29, "tensor": [[-1.84, 0.44, -0.16], [0.38, -2.47, 0.28], [-0.18, 0.33, -2.56]]}]}, "structure": {"cell": {"a": 10.362, "c": 11.957}, "sites": [["Ba", "18e", 0.3686, 0, 0.25], ["La", "6a", 0, 0, 0.25], ["Ir", "6b", 0, 0, 0], ["O", "36f", 0.0203, 0.174, 0.3932]], "relaxed_in": "r²SCAN", "starting_structure": "a guess, made by putting other elements into another crystal's structure, and relaxing or resizing it with learned potentials"}, "ground_state": {"method": "r²SCAN", "program": "dft", "energy_above_hull_meV_per_atom": 0, "magnetic_order": "none"}, "run_times": {"this_property": ["HSE06 single point (22 atoms, 3×3×3 k-mesh): 28 s on 16 vCPUs (AMD EPYC).", "HSE06 DFPT permittivity and Born charges with their ground state (22 atoms, 3×3×3 k-mesh, further k-points of its own for the field's response): 75 s on 32 vCPUs (AMD EPYC).", "Together these used 47 vCPU-minutes."]}}